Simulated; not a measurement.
{"formula": "Pt5GeSi", "space_group": "P4/mmm", "property": "Bader charges", "method": {"name": "r²SCAN, with Bader's analysis of the density", "program": "our DFT code", "known_error": "In our tests on over 100 crystals, our DFT code's and VASP's mean charges of an element differed by 0.01 e in the median, and by about 0.3 e at most, in perchlorates, where our DFT code's match a calculation with all the electrons."}, "notes": ["Sites are numbered by element in the order of the structure's list, and are given only where an element's atoms differ by 0.05 e or more.", "A Bader charge is not an oxidation state: in a salt it's usually smaller, and in an alloy it also counts how the atoms share the space.", "Our own script averages the atoms' charges, and gives any maximum of the density on a bond between two like atoms of a non-metal or metalloid to those atoms.", "Electrons between the atoms, as in an electride, count as an atom's unless the density has a maximum there.", "The values leave out spin–orbit coupling."], "values": {"mean_charges_e": {"Pt": -0.5, "Ge": 0.79, "Si": 1.7}, "charges_of_unlike_sites_e": {"Pt1": -0.35, "Pt2": -0.53}, "mean_basin_volumes_Å3": {"Pt": 17.6, "Ge": 12.3, "Si": 7.1}}, "structure": {"cell": {"a": 3.916, "c": 6.993}, "sites": [["Pt", "1a", 0, 0, 0], ["Pt", "4i", 0, 0.5, 0.2909], ["Ge", "1c", 0.5, 0.5, 0], ["Si", "1b", 0, 0, 0.5]], "relaxed_in": "r²SCAN", "starting_structure": "a calculated one from the Alexandria database"}, "ground_state": {"method": "r²SCAN", "program": "our DFT code", "energy_above_hull_meV_per_atom": 65, "magnetic_order": "none"}, "run_times": {"this_property": ["Our DFT code, r²SCAN single point with Bader charges (7 atoms, 810 k-points): 26 s on 4 vCPUs (Intel Xeon)."]}}